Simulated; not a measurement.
{"material": "amorphous GaLuO₃ on 4H-SiC", "family": "amorphous insulators on GaN and silicon carbide", "design": {"channel": "4H-SiC", "host": "Ga", "guest": "Lu", "share": 0.5, "nitrogen": 0}, "what": "one cell of amorphous GaLuO₃", "formula": "Ga22Lu22O66", "method": "Quenched from the melt with the learned potential PET-MAD, which also gave the vibrations, and relaxed with its cell in r²SCAN (our DFT code). The gap with vibrations is from one snapshot, so its difference from the gap at rest is noisy. A gap is at Γ. It passes over one filled level for every 20 anions, and up to as many empty ones that are spread over fewer than ten atoms. The optical permittivity is from r²SCAN in VASP.", "check_against_measurements": {"summary": "Barriers for holes were compared with 18 photoemission values from three groups, mostly of simple oxides on GaN. A change of insulator within one group's values was 0.63 eV off, against 1.03 eV for predicting no change, but among the metal oxides alone it was hardly better than predicting no change. Barriers for electrons failed the same check (1.6 eV off, no better than no change), and oxynitrides, the interface's own dipole and the other properties are unchecked.", "properties": {"barrier for holes": {"bar": "missed, with an error in a change of 0.63 eV, where 0.5 was allowed and predicting no change gives 1.03", "least_change_taken_as_resolved": "0.65 eV"}}, "failed": {"barrier for electrons": "an error in a change of 1.63 eV, against a bar of 0.50 and 1.60 for predicting no change"}}, "known_limit": "Against 12 measured cases on GaN and SiC, ten of this method's conduction edges were within about 0.8 eV, as often high as low. MgO's was about 3 eV too low, and that of an oxide of Al and Ti 1.5 eV too high. So a change in the barrier for electrons between insulators was no better than predicting none.", "caveats": ["By our own rule, a cell is partly crystallised if its cations' strongest Bragg peak is over half a perfect crystal's. Glassy ones have 0.15 to 0.4 of it, and some lie between.", "The hybrid's gaps of these glasses can miss those of real films by about 2 eV either way. Silica's is 9.9 eV against a measured 8.9 (Afanas'ev and Stesmans, 2000), and MgO's barriers on GaN are 2.3 eV for holes and 0.1 for electrons, against a measured 1.2 and 2.8 (Supardan and colleagues, 2019)."], "quench_ps": 14.7, "partly_crystallised": false, "density_g_cm3": 7.263, "optical_permittivity_zz": 3.473, "gap_ev": {"r2scan": 3.3, "hse06": 4.496, "dielectric_dependent_pbe0": 5.604, "dielectric_dependent_pbe0_with_vibrations": 5.442}, "cations": {"Ga": {"anions_around": 4.227, "median_bond_angstrom": 1.87}, "Lu": {"anions_around": 6.364, "median_bond_angstrom": 2.247}}, "largest_force_left_ev_angstrom": 0.054, "structure_from_learned_potential": {"lattice_angstrom": [[11.365, 0.0, 0.0], [0.0, 11.365, 0.0], [0.0, 0.0, 11.365]], "sites_fractional": [["O", 0.0683, 0.9385, 0.3355], ["O", 0.022, 0.2048, 0.2782], ["O", 0.7872, 0.8349, 0.2764], ["Lu", 0.8964, 0.227, 0.468], ["O", 0.3157, 0.9225, 0.3668], ["Ga", 0.7081, 0.7985, 0.6354], ["O", 0.6057, 0.7864, 0.4323], ["O", 0.1476, 0.7215, 0.4203], ["O", 0.7783, 0.3209, 0.3568], ["Lu", 0.8721, 0.4808, 0.3203], ["O", 0.5266, 0.8607, 0.9248], ["Ga", 0.2167, 0.0317, 0.4678], ["O", 0.6335, 0.1295, 0.1497], ["O", 0.5383, 0.5776, 0.9186], ["Ga", 0.4756, 0.3478, 0.1308], ["O", 0.8002, 0.8565, 0.5141], ["Ga", 0.3714, 0.9091, 0.9572], ["Lu", 0.6849, 0.9659, 0.3798], ["Ga", 0.1404, 0.4901, 0.9131], ["Ga", 0.224, 0.3921, 0.678], ["Ga", 0.4474, 0.6263, 0.0448], ["O", 0.8387, 0.2333, 0.9867], ["O", 0.078, 0.1589, 0.5189], ["Ga", 0.277, 0.1867, 0.0537], ["O", 0.5494, 0.1495, 0.3879], ["O", 0.4161, 0.625, 0.4369], ["O", 0.1299, 0.9363, 0.5734], ["O", 0.367, 0.2388, 0.9306], ["O", 0.5516, 0.8246, 0.6791], ["O", 0.1301, 0.1144, 0.024], ["O", 0.5702, 0.1366, 0.6509], ["Ga", 0.102, 0.0174, 0.8976], ["O", 0.72, 0.6365, 0.6241], ["O", 0.274, 0.3717, 0.5219], ["O", 0.8175, 0.2365, 0.6358], ["O", 0.7744, 0.5431, 0.1544], ["Lu", 0.0057, 0.275, 0.0961], ["Lu", 0.854, 0.0419, 0.9457], ["Lu", 0.4627, 0.4015, 0.8514], ["O", 0.6683, 0.0791, 0.9202], ["Lu", 0.1552, 0.7519, 0.0224], ["O", 0.5808, 0.3556, 0.5205], ["O", 0.2159, 0.8964, 0.8987], ["O", 0.9887, 0.4021, 0.4571], ["O", 0.645, 0.3605, 0.7846], ["Lu", 0.2707, 0.9243, 0.6948], ["O", 0.9817, 0.7361, 0.1116], ["Ga", 0.8752, 0.8499, 0.1428], ["Lu", 0.4174, 0.0712, 0.2654], ["O", 0.0004, 0.4099, 0.9391], ["O", 0.2629, 0.7693, 0.1822], ["O", 0.9722, 0.1126, 0.8072], ["O", 0.1451, 0.5379, 0.6251], ["Lu", 0.1536, 0.2994, 0.3866], ["Ga", 0.189, 0.8296, 0.3073], ["O", 0.405, 0.0097, 0.8128], ["Lu", 0.7026, 0.5445, 0.7916], ["Ga", 0.849, 0.7991, 0.8821], ["Ga", 0.7594, 0.7239, 0.3996], ["O", 0.9164, 0.0115, 0.1312], ["O", 0.3724, 0.2877, 0.7049], ["O", 0.283, 0.1583, 0.3831], ["Lu", 0.9267, 0.5642, 0.0477], ["Lu", 0.4535, 0.7044, 0.7916], ["O", 0.5778, 0.3416, 0.0078], ["Lu", 0.5892, 0.9881, 0.772], ["O", 0.9835, 0.8955, 0.9138], ["O", 0.386, 0.0169, 0.0768], ["O", 0.8608, 0.4687, 0.7268], ["Lu", 0.9509, 0.5462, 0.5887], ["Ga", 0.6231, 0.2943, 0.3664], ["O", 0.2189, 0.4602, 0.3087], ["O", 0.2696, 0.4609, 0.8239], ["Ga", 0.2301, 0.4624, 0.1526], ["O", 0.5579, 0.4034, 0.2595], ["O", 0.7695, 0.873, 0.0174], ["O", 0.5448, 0.9278, 0.2515], ["Ga", 0.6758, 0.2156, 0.0212], ["Ga", 0.6328, 0.5492, 0.2238], ["Lu", 0.2456, 0.5657, 0.4578], ["Ga", 0.9672, 0.0529, 0.2786], ["Ga", 0.1402, 0.6753, 0.7188], ["Ga", 0.074, 0.1549, 0.6797], ["O", 0.3474, 0.7257, 0.965], ["O", 0.0017, 0.7226, 0.6495], ["O", 0.8219, 0.6454, 0.9025], ["Lu", 0.5643, 0.5572, 0.5259], ["Ga", 0.6595, 0.2707, 0.6511], ["O", 0.2882, 0.7379, 0.7021], ["O", 0.9792, 0.4352, 0.181], ["Lu", 0.9053, 0.3099, 0.8037], ["O", 0.3823, 0.4782, 0.0855], ["O", 0.1851, 0.3235, 0.0858], ["O", 0.8443, 0.0657, 0.3845], ["O", 0.5047, 0.5451, 0.7027], ["Ga", 0.3434, 0.1578, 0.7953], ["Lu", 0.4517, 0.7753, 0.3236], ["O", 0.34, 0.0541, 0.582], ["O", 0.0933, 0.6435, 0.8681], ["O", 0.7665, 0.8825, 0.7686], ["Lu", 0.9978, 0.8236, 0.4938], ["O", 0.9039, 0.6473, 0.4272], ["O", 0.5267, 0.6645, 0.1807], ["Lu", 0.6012, 0.9581, 0.0718], ["Lu", 0.4206, 0.2141, 0.5323], ["O", 0.149, 0.5641, 0.0611], ["O", 0.0823, 0.3137, 0.7163], ["O", 0.3775, 0.2332, 0.178], ["O", 0.6909, 0.5709, 0.3752], ["O", 0.1925, 0.0903, 0.7706]]}, "structure_after_r2scan": {"lattice_angstrom": [[11.177, 0.027, 0.097], [0.027, 11.305, 0.038], [0.097, 0.038, 11.652]], "sites_fractional": [["O", 0.0589, 0.9305, 0.3304], ["O", 0.0315, 0.2027, 0.2744], ["O", 0.788, 0.8358, 0.2828], ["Lu", 0.8946, 0.2295, 0.4722], ["O", 0.3168, 0.9187, 0.3537], ["Ga", 0.719, 0.7973, 0.642], ["O", 0.602, 0.7873, 0.4345], ["O", 0.1513, 0.7189, 0.4103], ["O", 0.7819, 0.3245, 0.3551], ["Lu", 0.8782, 0.4842, 0.3203], ["O", 0.5281, 0.8627, 0.9244], ["Ga", 0.2384, 0.0184, 0.4649], ["O", 0.6112, 0.1331, 0.1461], ["O", 0.5344, 0.5756, 0.92], ["Ga", 0.4687, 0.3521, 0.1359], ["O", 0.801, 0.8585, 0.5163], ["Ga", 0.3696, 0.91, 0.956], ["Lu", 0.6824, 0.9675, 0.3847], ["Ga", 0.1402, 0.4861, 0.9149], ["Ga", 0.2264, 0.3918, 0.6776], ["Ga", 0.4442, 0.6268, 0.0467], ["O", 0.8349, 0.235, 0.994], ["O", 0.0717, 0.1628, 0.5232], ["Ga", 0.2747, 0.1887, 0.0479], ["O", 0.555, 0.1505, 0.3884], ["O", 0.4158, 0.6212, 0.436], ["O", 0.1411, 0.9318, 0.5647], ["O", 0.3699, 0.2361, 0.9269], ["O", 0.5589, 0.8217, 0.6859], ["O", 0.1259, 0.1169, 0.0155], ["O", 0.5752, 0.1358, 0.6537], ["Ga", 0.1018, 0.0206, 0.8906], ["O", 0.7302, 0.6346, 0.6218], ["O", 0.2762, 0.3667, 0.5222], ["O", 0.8215, 0.2406, 0.6382], ["O", 0.7741, 0.5412, 0.1604], ["Lu", 0.0034, 0.2744, 0.097], ["Lu", 0.8563, 0.0444, 0.9561], ["Lu", 0.4629, 0.4012, 0.8546], ["O", 0.6682, 0.0801, 0.9242], ["Lu", 0.1486, 0.7552, 0.0134], ["O", 0.5843, 0.3566, 0.523], ["O", 0.2166, 0.8991, 0.8929], ["O", 0.9903, 0.4035, 0.4573], ["O", 0.6485, 0.3576, 0.789], ["Lu", 0.2768, 0.922, 0.6924], ["O", 0.9752, 0.7361, 0.1084], ["Ga", 0.8713, 0.8511, 0.1485], ["Lu", 0.4257, 0.0786, 0.2579], ["O", 0.9935, 0.411, 0.9406], ["O", 0.2524, 0.7751, 0.1681], ["O", 0.9696, 0.1129, 0.8094], ["O", 0.1482, 0.5364, 0.6225], ["Lu", 0.1568, 0.2928, 0.3903], ["Ga", 0.1846, 0.8283, 0.2957], ["O", 0.4069, 0.0102, 0.8102], ["Lu", 0.7039, 0.5461, 0.7899], ["Ga", 0.8483, 0.7995, 0.8904], ["Ga", 0.7586, 0.7249, 0.4033], ["O", 0.9105, 0.0146, 0.1372], ["O", 0.3735, 0.2858, 0.7034], ["O", 0.2921, 0.1543, 0.3878], ["Lu", 0.9227, 0.5638, 0.0483], ["Lu", 0.454, 0.7035, 0.7959], ["O", 0.5713, 0.3467, 0.0119], ["Lu", 0.5952, 0.988, 0.7762], ["O", 0.9848, 0.8959, 0.9191], ["O", 0.3837, 0.017, 0.0744], ["O", 0.8647, 0.47, 0.7301], ["Lu", 0.9475, 0.5465, 0.5882], ["Ga", 0.625, 0.2986, 0.3691], ["O", 0.2181, 0.4529, 0.3053], ["O", 0.2705, 0.4606, 0.8216], ["Ga", 0.215, 0.4632, 0.1523], ["O", 0.5536, 0.4016, 0.2623], ["O", 0.768, 0.8744, 0.023], ["O", 0.5492, 0.9277, 0.2513], ["Ga", 0.6671, 0.2172, 0.0216], ["Ga", 0.6296, 0.5487, 0.2289], ["Lu", 0.2429, 0.5594, 0.4516], ["Ga", 0.9658, 0.0543, 0.28], ["Ga", 0.1406, 0.6701, 0.7184], ["Ga", 0.0697, 0.1582, 0.6789], ["O", 0.3464, 0.727, 0.9644], ["O", 0.0052, 0.7223, 0.6449], ["O", 0.8156, 0.6453, 0.9065], ["Lu", 0.5644, 0.5608, 0.5296], ["Ga", 0.6609, 0.2726, 0.6552], ["O", 0.2901, 0.7359, 0.7058], ["O", 0.9858, 0.4365, 0.1811], ["Lu", 0.9039, 0.3111, 0.8098], ["O", 0.3757, 0.4826, 0.093], ["O", 0.1824, 0.3314, 0.0656], ["O", 0.8416, 0.0708, 0.3854], ["O", 0.5119, 0.5464, 0.7057], ["Ga", 0.3433, 0.1583, 0.7953], ["Lu", 0.454, 0.7739, 0.3236], ["O", 0.359, 0.0396, 0.5746], ["O", 0.092, 0.6408, 0.8648], ["O", 0.7722, 0.8793, 0.773], ["Lu", 0.0021, 0.8223, 0.4905], ["O", 0.9054, 0.6484, 0.428], ["O", 0.5239, 0.6644, 0.1802], ["Lu", 0.595, 0.9571, 0.0714], ["Lu", 0.4249, 0.211, 0.534], ["O", 0.1432, 0.567, 0.0561], ["O", 0.0834, 0.3144, 0.7218], ["O", 0.3641, 0.2367, 0.1754], ["O", 0.6888, 0.5713, 0.3761], ["O", 0.1929, 0.0894, 0.7611]]}, "run_times": ["r²SCAN and HSE06 on the channel's crystal in our DFT code (8 atoms): 8 s on 16 vCPUs (Intel Xeon).", "melt, quench and vibrations of the glass with PET-MAD, 6 runs (110 atoms): 928 to 1,923 s each on 4 vCPUs (Intel Xeon).", "r²SCAN relaxation of the glass in our DFT code, 6 runs (110 atoms): 192 to 613 s each on 16 vCPUs (AMD EPYC, Intel Xeon).", "levels of the glass in our DFT code, once with HSE06 and twice with dielectric-dependent PBE0, 6 runs (110 atoms): 527 to 960 s each on 16 vCPUs (AMD EPYC, Intel Xeon).", "melt and quench of the insulator on the channel with PET-MAD, 10 runs (285 atoms): 599 to 1,773 s each on 16 vCPUs (AMD EPYC, Intel Xeon).", "r²SCAN relaxation of the stack in our DFT code, 10 runs (381 atoms): 177 to 664 s each on 16 vCPUs (AMD EPYC, Intel Xeon)."]}